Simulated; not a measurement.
{"molecule": "Ru(CO)2(N2)", "what": "How dicarbonyl(dinitrogen)ruthenium ionises, takes up an electron and breaks into ions, in the gas", "formula": "C2N2O2Ru", "ligands": {"CO": "carbonyl", "N2": "dinitrogen"}, "about": "Each species is calculated as one molecule in vacuum, in its lowest form found. Molecules are chosen to fill series, and some have never been made.", "series": ["The ions of M(CO)2(N2), in the gas", "The ions of Ru(CO)2L (L neutral), in the gas", "The ions of Ru(CO)ₙ(N2), in the gas", "Ions by the loss of CO from M(CO)2(N2), in the gas", "Ions by the loss of CO from Ru(CO)2L (L neutral), in the gas", "Ions by the loss of CO from Ru(CO)ₙ(N2), in the gas", "Ions by the loss of N2 from M(CO)2(N2), in the gas", "Ions by the loss of L from Ru(CO)2L (L neutral), in the gas", "Ions by the loss of N2 from Ru(CO)ₙ(N2), in the gas"], "method": {"program": "PySCF 2.15.1, with density fitting. Our own code converges most of its orbitals, by direct minimisation, moves the atoms, and does some of its sums in a faster order.", "structures": "Relaxed in ωB97X-D3(BJ) and def2-TZVP (def2-SVP on C and H past 12 atoms), with core potentials beyond Kr, and with diffuse s and p functions for an anion. Differences of its forces gave the harmonic vibrations. Hirshfeld's charges and spins rest on spherical, spin-restricted Hartree–Fock atoms in their ground configurations, with fractional fillings.", "search": "A neutral's shapes, conformers and spins were searched with the learned potential OrbMol-v2, and then with DFT. Each ion was relaxed in its likely spins, first in def2-SVP, from the neutral's structure, from forms that the potential proposed and, with up to 8 atoms, from stretched and bent ones. It's the lowest form that any start reached, even if its bonds changed. Other isomers weren't searched for, and may lie lower.", "energies": "Differences of single points on those structures, with all electrons and scalar relativity (X2C), in x2c-TZVPPall with diffuse s, p and d functions (on H, x2c-TZVPall with a diffuse s). Each electronic state is the lowest found in ωB97X-D3(BJ), and the other methods start from it. Open shells are unrestricted, and so is a singlet where that was found to lower it. The main method is ωB97M-V, whose VV10 term is added after convergence, and B2GP-PLYP is a double hybrid. Each species has the spin that is lowest in ωB97M-V, unless all three other functionals put another lower. PBE0, and r²SCAN more so, tend to spread a hole or an extra electron too widely, which makes such ions too stable. An anion counts only if it holds its electron, in ωB97M-V and at its own structure, since the energy of one that doesn't depends on the basis.", "CCSD(T)": "On BHandHLYP's determinant of the same state, in x2c-QZVPPall with diffuse s to f functions (on H, x2c-TZVPPall with diffuse s and p). The empty orbitals are cut to the natural ones with fillings over about 10⁻⁴, and MP2 adds the rest. The valence is correlated, with the outer core of groups 1 to 12 and the filled d shell of groups 13 and 14. It isn't extrapolated to a complete basis.", "shared_terms": "Every method's value includes the same spin–orbit shift, from two-component X2C with Boettger's screening, in a split-valence basis, with 30% exact and 70% non-collinear Slater exchange, whose spin part is scaled where a transition metal's spin would otherwise change. In tests that scaling itself lowered a state by up to 0.14 eV (2% of an ionisation energy), and which states had it isn't recorded. The shift can also miss much of a degenerate level's lowering, which matters most in small radicals of heavy metals. Adiabatic values and thresholds are for 0 K, with the same unscaled zero-point energies. Vertical ones have none. An affinity is positive where the anion lies below the neutral.", "neutrals_whose_search_was_refined_in_PBE0-D3(BJ)_in_dft": ["CO", "Ru(CO)2", "N2"]}, "checks_against_measurements": ["On 24 measured vertical ionisation energies of transition metals' compounds (d⁰ and d¹⁰ halides and oxides, metallocenes and two carbonyls), ωB97M-V is off by a mean of 0.22 eV (2.3%), which passes the limit of 5% that was set beforehand, as do its trends. It had no case like this one, so this counts as unchecked.", "On 23 measured adiabatic ionisation energies of transition metals' compounds (small oxides, carbonyls, Cp compounds and three monofluorides), ωB97M-V is off by a mean of 0.22 eV (2.9%), which passes the limit of 5% that was set beforehand, as do its trends. It had no case like this one, so this counts as unchecked.", "On 36 measured adiabatic electron affinities of transition metals' compounds (mostly oxides and carbonyls, with only two halides), ωB97M-V is off by a mean of 0.20 eV (9.8%), which passes the limit of 12% that was set beforehand, as do its trends. It had no case like this one, so this counts as unchecked.", "On 14 measured vertical detachment energies (two thirds of them of metal halides' closed-shell anions), ωB97M-V is off by a mean of 0.13 eV (2.7%), but that is too few to judge. It gave no value for 1 more. Its mean signed error is -2.0%, and its largest is 0.22 eV. Its differences between related molecules are 17% off, and 5 of the 5 that are clearly not zero have the right sign. The other methods' mean errors are PBE0-D3(BJ) 11.1% on 14, r²SCAN-D4 15.0% on 14, B2GP-PLYP-D3(BJ) 5.4% on 14, CCSD(T) 1.2% on 14.", "On 16 measured thresholds of dissociative ionisation (of halomethanes, three hydrides and three carbonyls), ωB97M-V is off by a mean of 0.25 eV (2.1%), which passes the limit of 3% that was set beforehand, as do its trends. It had no case like this one, so this counts as unchecked.", "Vertical affinities and the other thresholds have no check of their own."], "check_of_the_search": "120 of these molecules, of up to 25 atoms, were drawn at random and calculated again from other starts, with twice the search. Of 63 main-group ones, 59 kept their ionisation energies and adiabatic affinity within 0.05 eV (about 0.5% of an ionisation energy), and in 1 a value changed by over 0.2 eV or only one search found the ion. Of 57 with a transition metal, 54 kept their ionisation energies and adiabatic affinity within 0.05 eV (about 0.5% of an ionisation energy), and in none a value changed by over 0.2 eV or only one search found the ion.", "check_in_a_second_code": "Psi4 1.11 repeated ωB97M-V's single points for 56 small molecules drawn at random, from its own first guess and with no search for the electronic state. Of 99 adiabatic ionisation energies and affinities, 88 agree within 0.02 eV (about 0.2% of an ionisation energy, or 1% of an affinity), and 9 differ by over 0.1 eV. In 8 of those Psi4's total energies are the higher, as they would be if it stopped in a higher state. The median difference is 0.3 meV. ", "doubts": ["Some of these results are doubtful; see the notes after them."], "ionisation": {"vertical_ionisation_energy": {"eV": {"ωB97M-V": 7.21, "PBE0-D3(BJ)": 7.38, "r²SCAN-D4": 7.52, "B2GP-PLYP-D3(BJ)": 7.69, "CCSD(T)": 7.49}, "agreement": "They agree on its sign, and span 0.48 eV (7% of ωB97M-V's).", "of_which_eV": {"spin–orbit": -0.01}}, "adiabatic_ionisation_energy": {"eV": {"ωB97M-V": 7.01, "PBE0-D3(BJ)": 7.3, "r²SCAN-D4": 7.49, "B2GP-PLYP-D3(BJ)": 7.65, "CCSD(T)": 7.41}, "agreement": "They agree on its sign, and span 0.64 eV (9% of ωB97M-V's).", "of_which_eV": {"zero-point": 0.01, "spin–orbit": -0.01}}, "the_ion's_relaxation_from_the_neutral's_structure_in_ωB97M-V_eV": -0.21, "the_orbital_that_is_emptied_in_ωB97M-V": {"percent_on": {"Ru 4d": 80, "Ru 5s": 16}, "rms_radius_Å": 1.3, "without_that_electron_it_is_a": "doublet"}}, "attachment": {"vertical_electron_affinity": {"eV": {"ωB97M-V": 1.05, "PBE0-D3(BJ)": 1.3, "r²SCAN-D4": 1.46, "B2GP-PLYP-D3(BJ)": 1.38, "CCSD(T)": 1.21}, "agreement": "They agree on its sign, and span 0.41 eV (39% of ωB97M-V's).", "of_which_eV": {"spin–orbit": 0.0}}, "adiabatic_electron_affinity": {"eV": {"ωB97M-V": 1.27, "PBE0-D3(BJ)": 1.58, "r²SCAN-D4": 1.81, "B2GP-PLYP-D3(BJ)": 1.68, "CCSD(T)": 1.49}, "agreement": "They agree on its sign, and span 0.54 eV (43% of ωB97M-V's).", "of_which_eV": {"zero-point": 0.04, "spin–orbit": 0.0}}, "anion's_vertical_detachment_energy": {"eV": {"ωB97M-V": 1.57, "PBE0-D3(BJ)": 1.82, "r²SCAN-D4": 1.97, "B2GP-PLYP-D3(BJ)": 1.89, "CCSD(T)": 1.69}, "agreement": "They agree on its sign, and span 0.40 eV (25% of ωB97M-V's).", "of_which_eV": {"spin–orbit": 0.0}}, "the_ion's_relaxation_from_the_neutral's_structure_in_ωB97M-V_eV": -0.18, "the_extra_electron's_orbital_in_the_relaxed_anion_in_ωB97M-V": {"percent_on": {"N 2p": 26, "Ru 4d": 25, "C 2p": 15, "C 2s": 9, "Ru 5s": 7, "O 2p": 6, "beyond the free atoms' filled and partly filled shells": 12}, "rms_radius_Å": 2.1, "without_that_electron_it_is_a": "singlet"}}, "breaking": {"a_threshold_is": "The least energy that an electron has to bring, for two parts at rest in their lowest forms. An ion can appear later than that, since no barrier or rate of breaking is calculated, and attachment happens only at the molecule's resonances, which aren't calculated either. A negative threshold means that the step gives out energy. To break a bond into neutrals or an ion pair, an electron usually has to excite the molecule first, which can take several eV more than the energy given. Only the breaks that are listed were calculated, and another, such as one within a ligand or the loss of H2 or HX, may need less.", "breaks": [{"parts": [{"species": "Ru(CO)(N2)", "name": "carbonyl(dinitrogen)ruthenium", "spins": {"Ru(CO)(N2)": "triplet", "Ru(CO)(N2)⁺": "quartet", "Ru(CO)(N2)⁻": "doublet"}, "in_ωB97M-V_eV": {"adiabatic ionisation energy": 7.26, "adiabatic electron affinity": 1.06}}, {"species": "CO", "name": "carbon monoxide", "spins": {"CO": "singlet", "CO⁺": "doublet"}, "in_ωB97M-V_eV": {"adiabatic ionisation energy": 14.21}, "notes": ["No form of CO⁻ was found that holds its electron and lies less than 1 eV above CO, in ωB97X-D3(BJ) and without zero-point energy."]}], "thresholds": [{"bond dissociation energy at 0 K": "Ru(CO)2(N2) → Ru(CO)(N2) + CO", "eV": {"ωB97M-V": 1.53, "PBE0-D3(BJ)": 1.8, "r²SCAN-D4": 1.98, "B2GP-PLYP-D3(BJ)": 2.1, "CCSD(T)": 1.92}, "agreement": "They agree on its sign, and span 0.57 eV (37% of ωB97M-V's).", "of_which_eV": {"zero-point": -0.1, "spin–orbit": -0.04}}, {"dissociative ionisation": "e⁻ + Ru(CO)2(N2) → Ru(CO)(N2)⁺ + CO + 2 e⁻", "eV": {"ωB97M-V": 8.79, "PBE0-D3(BJ)": 9.33, "r²SCAN-D4": 9.77, "B2GP-PLYP-D3(BJ)": 9.67, "CCSD(T)": 9.26}, "agreement": "They agree on its sign, and span 0.98 eV (11% of ωB97M-V's).", "of_which_eV": {"zero-point": -0.1, "spin–orbit": -0.02}, "dissociation_energy_of_Ru(CO)2(N2)⁺_into_these_in_ωB97M-V_eV": 1.78}, {"dissociative ionisation": "e⁻ + Ru(CO)2(N2) → Ru(CO)(N2) + CO⁺ + 2 e⁻", "eV": {"ωB97M-V": 15.75, "PBE0-D3(BJ)": 15.78, "r²SCAN-D4": 15.81, "B2GP-PLYP-D3(BJ)": 16.12, "CCSD(T)": 15.92}, "agreement": "They agree on its sign, and span 0.37 eV (2% of ωB97M-V's).", "of_which_eV": {"zero-point": -0.1, "spin–orbit": -0.04}, "dissociation_energy_of_Ru(CO)2(N2)⁺_into_these_in_ωB97M-V_eV": 8.74}, {"dissociative attachment": "e⁻ + Ru(CO)2(N2) → Ru(CO)(N2)⁻ + CO", "eV": {"ωB97M-V": 0.48, "PBE0-D3(BJ)": 0.57, "r²SCAN-D4": 0.53, "B2GP-PLYP-D3(BJ)": 0.5, "CCSD(T)": 0.41}, "agreement": "They agree on its sign, and span 0.16 eV (33% of ωB97M-V's).", "of_which_eV": {"zero-point": -0.13, "spin–orbit": -0.05}, "dissociation_energy_of_Ru(CO)2(N2)⁻_into_these_in_ωB97M-V_eV": 1.75}, {"ion pair": "e⁻ + Ru(CO)2(N2) → Ru(CO)(N2)⁻ + CO⁺ + e⁻", "eV": {"ωB97M-V": 14.69, "PBE0-D3(BJ)": 14.54, "r²SCAN-D4": 14.37, "B2GP-PLYP-D3(BJ)": 14.53, "CCSD(T)": 14.41}, "agreement": "They agree on its sign, and span 0.32 eV (2% of ωB97M-V's).", "of_which_eV": {"zero-point": -0.13, "spin–orbit": -0.05}}]}, {"parts": [{"species": "Ru(CO)2", "name": "dicarbonylruthenium", "spins": {"Ru(CO)2": "singlet", "Ru(CO)2⁺": "doublet", "Ru(CO)2⁻": "doublet"}, "in_ωB97M-V_eV": {"adiabatic ionisation energy": 7.21, "adiabatic electron affinity": 1.18}}, {"species": "N2", "name": "nitrogen", "spins": {"N2": "singlet", "N2⁺": "doublet"}, "in_ωB97M-V_eV": {"adiabatic ionisation energy": 15.95}, "notes": ["No form of N2⁻ was found that holds its electron and lies less than 1 eV above N2, in ωB97X-D3(BJ) and without zero-point energy."]}], "thresholds": [{"bond dissociation energy at 0 K": "Ru(CO)2(N2) → Ru(CO)2 + N2", "eV": {"ωB97M-V": 0.77, "PBE0-D3(BJ)": 0.91, "r²SCAN-D4": 1.0, "B2GP-PLYP-D3(BJ)": 0.93, "CCSD(T)": 0.82}, "agreement": "They agree on its sign, and span 0.23 eV (30% of ωB97M-V's).", "of_which_eV": {"zero-point": -0.06, "spin–orbit": 0.0}}, {"dissociative ionisation": "e⁻ + Ru(CO)2(N2) → Ru(CO)2⁺ + N2 + 2 e⁻", "eV": {"ωB97M-V": 7.98, "PBE0-D3(BJ)": 8.36, "r²SCAN-D4": 8.6, "B2GP-PLYP-D3(BJ)": 8.75, "CCSD(T)": 8.46}, "agreement": "They agree on its sign, and span 0.77 eV (10% of ωB97M-V's).", "of_which_eV": {"zero-point": -0.06, "spin–orbit": -0.01}, "dissociation_energy_of_Ru(CO)2(N2)⁺_into_these_in_ωB97M-V_eV": 0.97}, {"dissociative ionisation": "e⁻ + Ru(CO)2(N2) → Ru(CO)2 + N2⁺ + 2 e⁻", "eV": {"ωB97M-V": 16.73, "PBE0-D3(BJ)": 16.64, "r²SCAN-D4": 16.56, "B2GP-PLYP-D3(BJ)": 16.49, "CCSD(T)": 16.37}, "agreement": "They agree on its sign, and span 0.36 eV (2% of ωB97M-V's).", "of_which_eV": {"zero-point": -0.07, "spin–orbit": 0.0}, "dissociation_energy_of_Ru(CO)2(N2)⁺_into_these_in_ωB97M-V_eV": 9.71}, {"dissociative attachment": "e⁻ + Ru(CO)2(N2) → Ru(CO)2⁻ + N2", "eV": {"ωB97M-V": -0.41, "PBE0-D3(BJ)": -0.46, "r²SCAN-D4": -0.5, "B2GP-PLYP-D3(BJ)": -0.45, "CCSD(T)": -0.5}, "agreement": "They agree on its sign, and span 0.09 eV (22% of ωB97M-V's).", "of_which_eV": {"zero-point": -0.11, "spin–orbit": -0.02}, "dissociation_energy_of_Ru(CO)2(N2)⁻_into_these_in_ωB97M-V_eV": 0.87}, {"ion pair": "e⁻ + Ru(CO)2(N2) → Ru(CO)2⁻ + N2⁺ + e⁻", "eV": {"ωB97M-V": 15.55, "PBE0-D3(BJ)": 15.27, "r²SCAN-D4": 15.06, "B2GP-PLYP-D3(BJ)": 15.12, "CCSD(T)": 15.04}, "agreement": "They agree on its sign, and span 0.51 eV (3% of ωB97M-V's).", "of_which_eV": {"zero-point": -0.12, "spin–orbit": -0.02}}]}], "notes": ["In ωB97M-V the lowest dissociative ionisation here is e⁻ + Ru(CO)2(N2) → Ru(CO)2⁺ + N2 + 2 e⁻, at 7.98 eV. It's the lowest in the other methods too.", "In ωB97M-V the lowest dissociative attachment here is e⁻ + Ru(CO)2(N2) → Ru(CO)2⁻ + N2, at -0.41 eV. It's the lowest in the other methods too."]}, "structures": [{"species": "Ru(CO)2(N2)", "spin": "singlet", "spins_relaxed": ["singlet", "triplet"], "electronic_energies_of_other_low_spins_over_this_one_eV": {"triplet": {"ωB97M-V": 0.36, "PBE0-D3(BJ)": 0.34, "r²SCAN-D4": 0.32, "B2GP-PLYP-D3(BJ)": 0.66}}, "starts_relaxed": {"by the learned potential": 22, "by DFT": 11}, "in_ωB97X-D3(BJ)": {"parts": [{"part": "Ru", "count": 1, "Hirshfeld_charge_e": 0.15}, {"part": "CO", "count": 1, "distances_Å": {"Ru–C": 1.865}, "Hirshfeld_charge_e": -0.09}, {"part": "CO", "count": 1, "distances_Å": {"Ru–C": 1.796}, "Hirshfeld_charge_e": -0.13}, {"part": "N2", "count": 1, "distances_Å": {"Ru–N": 2.065}, "Hirshfeld_charge_e": 0.07}], "angles_degrees": {"C–Ru–C": [86], "C–Ru–N": [93, 179]}, "zero_point_energy_eV": 0.671, "harmonic_wavenumbers_cm⁻¹": "43 76 104 278 287 312 428 472 474 504 561 668 2056 2127 2435", "atoms_Å": "Ru 0.000 0.000 0.000; C 1.238 0.012 -1.395; O 1.994 0.040 -2.251; C -0.121 1.775 -0.243; O -0.201 2.912 -0.395; N -1.375 0.015 1.541; N -2.104 0.042 2.357"}}, {"species": "Ru(CO)2(N2)⁺", "spin": "doublet", "⟨S²⟩_in_ωB97M-V": 0.75, "spins_relaxed": ["doublet", "quartet"], "starts_relaxed": {"by the learned potential": 21, "by DFT": 8}, "in_ωB97X-D3(BJ)": {"parts": [{"part": "Ru", "count": 1, "Hirshfeld_charge_e": 0.57, "Hirshfeld_spin": 0.98}, {"part": "CO", "count": 1, "distances_Å": {"Ru–C": 1.928}, "Hirshfeld_charge_e": 0.13, "Hirshfeld_spin": 0.01}, {"part": "CO", "count": 1, "distances_Å": {"Ru–C": 1.863}, "Hirshfeld_charge_e": 0.11, "Hirshfeld_spin": 0.01}, {"part": "N2", "count": 1, "distances_Å": {"Ru–N": 2.12}, "Hirshfeld_charge_e": 0.18, "Hirshfeld_spin": 0.01}], "angles_degrees": {"C–Ru–C": [88], "C–Ru–N": [93, 179]}, "zero_point_energy_eV": 0.679, "harmonic_wavenumbers_cm⁻¹": "79 83 101 278 278 297 394 415 459 484 489 620 2214 2264 2492", "atoms_Å": "Ru 0.000 0.000 0.000; C 1.397 0.021 -1.329; O 2.211 0.049 -2.103; C 0.002 1.861 -0.070; O 0.003 2.988 -0.111; N -1.534 -0.066 1.461; N -2.324 -0.090 2.213"}}, {"species": "Ru(CO)2(N2)⁻", "spin": "doublet", "⟨S²⟩_in_ωB97M-V": 0.76, "starts_relaxed": {"by the learned potential": 17, "by DFT": 7}, "in_ωB97X-D3(BJ)": {"parts": [{"part": "Ru", "count": 1, "Hirshfeld_charge_e": -0.12, "Hirshfeld_spin": 0.48}, {"part": "CO", "count": 1, "distances_Å": {"Ru–C": 1.848}, "Hirshfeld_charge_e": -0.33, "Hirshfeld_spin": 0.18}, {"part": "CO", "count": 1, "distances_Å": {"Ru–C": 1.805}, "Hirshfeld_charge_e": -0.33, "Hirshfeld_spin": 0.02}, {"part": "N2", "count": 1, "distances_Å": {"Ru–N": 2.002}, "Hirshfeld_charge_e": -0.22, "Hirshfeld_spin": 0.32}], "angles_degrees": {"C–Ru–C": [91], "C–Ru–N": [104, 166]}, "zero_point_energy_eV": 0.628, "harmonic_wavenumbers_cm⁻¹": "48 64 92 261 344 358 369 435 462 514 546 604 1919 1983 2132", "atoms_Å": "Ru 0.000 0.000 0.000; C 1.328 -0.130 -1.279; O 2.150 -0.122 -2.104; C -0.238 1.746 -0.389; O -0.378 2.875 -0.655; N -1.332 -0.348 1.454; N -2.103 -0.437 2.255"}}], "notes_on_the_results": {"doubts": ["ωB97M-V is 0.50 eV from CCSD(T) for e⁻ + Ru(CO)2(N2) → Ru(CO)2⁻ + N2⁺ + e⁻ (and over 0.35 eV for the adiabatic ionisation energy and 4 more thresholds), so the main value is unsure.", "CCSD(T) is unsure, since its triples move it by 0.90 eV for e⁻ + Ru(CO)2(N2) → Ru(CO)(N2)⁺ + CO + 2 e⁻."]}, "run_times": ["search over shapes, conformers and spins, with the learned potential OrbMol-v2, 2 runs (5 to 7 atoms): 18 to 21 s each on 4 vCPUs (AMD EPYC).", "ωB97X-D3(BJ) relaxations of a neutral species, with its vibrations, and its single points in four functionals and with spin–orbit coupling, and its ions at that structure, its Hartree–Fock orbitals and its dipole in small fields, in PySCF (7 atoms): 1,448 s on 8 vCPUs (AMD EPYC).", "CCSD(T) in a quadruple-zeta basis, in PySCF, 18 runs (5 to 7 atoms): 101 to 5,005 s each on 16 vCPUs (AMD EPYC, Intel Xeon).", "search over the ions' shapes, conformers and spins, with the learned potential OrbMol-v2, 3 runs (5 to 7 atoms): 17 to 29 s each on 4 vCPUs (AMD EPYC).", "ωB97X-D3(BJ) relaxations of a cation, with its vibrations, and its single points in four functionals and with spin–orbit coupling, in PySCF (7 atoms): 651 s on 8 vCPUs (Intel Xeon).", "ωB97X-D3(BJ) relaxations of an anion, with its vibrations, and its single points in four functionals and with spin–orbit coupling, in PySCF (7 atoms): 1,052 s on 8 vCPUs (Intel Xeon).", "ωB97X-D3(BJ) relaxations of a neutral species, with its vibrations, and its single points in four functionals and with spin–orbit coupling, and its ions at that structure, its Hartree–Fock orbitals and its dipole in small fields, in PySCF, 4 runs (2 to 5 atoms): 21 to 991 s each on 4 vCPUs (AMD EPYC, Intel Xeon).", "ωB97X-D3(BJ) relaxations of a cation, with its vibrations, and its single points in four functionals and with spin–orbit coupling, in PySCF, 4 runs (2 to 5 atoms): 26 to 780 s each on 4 vCPUs (AMD EPYC).", "ωB97X-D3(BJ) relaxations of an anion, with its vibrations, and its single points in four functionals and with spin–orbit coupling, in PySCF, 2 runs (5 atoms): 1,019 to 1,058 s each on 4 vCPUs (AMD EPYC).", "CCSD(T) in a quadruple-zeta basis, in PySCF, 4 runs (2 atoms): 7 to 13 s each on 4 vCPUs (AMD EPYC).", "ωB97X-D3(BJ) relaxations of an anion, in PySCF, 2 runs (2 atoms): 14 s each on 4 vCPUs (AMD EPYC).", "a repeat of a neutral's Hartree–Fock orbitals, in PySCF (7 atoms): 12 s on 16 vCPUs (AMD EPYC)."]}